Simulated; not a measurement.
{"formula": "LiZnN", "space_group": "F-43m", "property": "an insulator's gap by self-consistent GW, the same whatever the starting functional", "method": {"name": "QSGW, starting from the crystal as relaxed in r²SCAN", "program": "VASP 6.6.1; our DFT code", "as_run": ["QSGW, by VASP on top of our DFT code's G₀W₀, on the structure that r²SCAN relaxed in our DFT code, without spin–orbit coupling or phonons. Starting from HSE06, the levels and orbitals are iterated in both G and the screening."], "by_quantity": ["band gap, least direct gap: QSGW"], "in_general": "Quasiparticle self-consistent GW iterates the levels and orbitals until they reproduce themselves, so it doesn't depend on the starting functional. Its screening lacks the attraction between electrons and holes and is too weak, so its gaps were 0.55 eV wider than measured ones on average over 154 crystals (Großmann and colleagues, 2025). Spin–orbit coupling and phonons, which both narrow gaps, are left out. Our DFT code calculates the first step and VASP the further cycles. Our own scripts extrapolate the first step in plane waves and k-points, add the cycles' change, corrected for their coarse mesh, and interpolate onto denser bands."}, "notes": ["QSGW, by VASP on top of our DFT code's G₀W₀, on the structure that r²SCAN relaxed in our DFT code, without spin–orbit coupling or phonons. Starting from HSE06, the levels and orbitals are iterated in both G and the screening."], "values": {"band_gap_by_QSGW_in_eV": 2.79, "least_direct_gap_by_QSGW_in_eV": 2.79}, "structure": {"cell": {"a": 4.863}, "sites": [["Li", "4a", 0, 0, 0], ["Zn", "4b", 0.5, 0.5, 0.5], ["N", "4c", 0.25, 0.25, 0.25]], "relaxed_in": "r²SCAN", "starting_structure": "a measured one from the Crystallography Open Database"}, "notes_on_the_results": {"notes": ["Band gap by QSGW: 2.79 eV, direct, at Γ.", "Between the two edge states HSE06 gives a gap of 1.90 eV, one step of GW from it gives 2.37 and QSGW gives 2.79."], "on_the_method": {"caveats": ["The numerical error is about ±0.09 eV, its largest part from the first step's extrapolations."], "uncertainty_of_the_calculation": {"band gap": "0.09 eV"}}}, "run_times": {"this_calculation": ["Our DFT code, G₀W₀@HSE06 quasiparticle energies with their ground state, 2 runs (3 atoms, 75 bands, 100 eV screening cutoff): 19 s (8×8×8 k-mesh) and 26 s (6×6×6 k-mesh) on 4 vCPUs.", "Our DFT code, G₀W₀@r²SCAN quasiparticle energies with their ground state, 4 runs (3 atoms, 16 k-points): from 4 s (75 bands, 100 eV screening cutoff) to 14 s (974 bands, 600 eV screening cutoff) on 4 vCPUs (AMD EPYC), summing to 30 s.", "Our DFT code, r²SCAN single point with band energies (3 atoms, 7×7×7 k-mesh, bands at 34 k-points): 3 s on 4 vCPUs (AMD EPYC)."]}}